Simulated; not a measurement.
{"formula": "C3H10BaNO9P3", "space_group": "P-1", "property": "refractive index and optical absorption", "method": {"name": "r²SCAN+rVV10 by independent particles, moved to HSE06's gap, without excitons, local fields, phonons or spin–orbit coupling", "program": "dft", "known_error": "In our tests on 54 crystals with direct gaps over 1.2 eV, it missed the refractive index measured below the gap by 3% on average, while Abbe numbers were about a quarter too high, and absorption near the edge was often only half the measured."}, "notes": ["The onsets share the error of HSE06's gap. In our tests on 19 crystals other than halides to which it gave over 6 eV, HSE06 missed the measured gap, mostly an edge of absorption, by 0.65 eV on average, and was usually too narrow.", "The remaining notes are on the crystal's structure and ground state.", "The gap in r²SCAN+rVV10 is typically 20 to 30% too narrow, by our tests."], "structure": {"cell": {"a": 7.608, "b": 8.37, "c": 9.108, "alpha": 101.88, "beta": 96.12, "gamma": 107.34}, "sites": [["Ba", "2i", 0.1053, 0.2756, 0.4435], ["C", "2i", 0.0834, 0.7164, 0.1298], ["C", "2i", 0.3546, 0.6646, 0.0233], ["C", "2i", 0.4055, 0.8411, 0.2915], ["P", "2i", 0.0161, 0.1102, 0.8154], ["P", "2i", 0.2922, 0.6646, 0.8233], ["P", "2i", 0.3736, 0.6849, 0.4077], ["O", "2i", 0.0675, 0.0963, 0.6602], ["O", "2i", 0.1079, 0.6937, 0.8001], ["O", "2i", 0.1312, 0.0514, 0.1705], ["O", "2i", 0.186, 0.6486, 0.4557], ["O", "2i", 0.1985, 0.1665, 0.9389], ["O", "2i", 0.3059, 0.4972, 0.7307], ["O", "2i", 0.3734, 0.5089, 0.304], ["O", "2i", 0.4592, 0.8231, 0.8067], ["O", "2i", 0.4555, 0.2362, 0.4673], ["N", "2i", 0.2908, 0.787, 0.1337], ["H", "2i", 0.0221, 0.6531, 0.0107], ["H", "2i", 0.0577, 0.6237, 0.1999], ["H", "2i", 0.1741, 0.1255, 0.0351], ["H", "2i", 0.2926, 0.5354, 0.039], ["H", "2i", 0.314, 0.9011, 0.1005], ["H", "2i", 0.3741, 0.9523, 0.3545], ["H", "2i", 0.4476, 0.1152, 0.7207], ["H", "2i", 0.4979, 0.8006, 0.7043], ["H", "2i", 0.5043, 0.5044, 0.2871], ["H", "2i", 0.5066, 0.7022, 0.0529]], "relaxed_in": "r²SCAN+rVV10", "starting_structure": "a measured one from the Crystallography Open Database"}, "values": {"refractive_index_at_long_wavelengths": 1.63, "electronic_permittivity": 2.65, "refractive_index_at_589_nm": 1.64, "refractive_index_at_589_nm_by_polarisation": {"at 12° from b": 1.62, "at 45° from a": 1.64, "at 40° from c": 1.66}, "birefringence_at_long_wavelengths": 0.036, "birefringence_at_589_nm": 0.037, "abbe_number": 74, "onset_of_direct_absorption_at_1_per_μm_eV": 7.75, "onset_above_band_gap_eV": 0.08, "onset_of_direct_absorption_at_10_per_μm_eV": 8.39, "direct_absorption_at_589_nm_per_μm": 0, "efficiency_of_an_ideal_solar_cell_0.5_μm_thick_by_direct_absorption_percent": 0.0}, "ground_state": {"method": "r²SCAN+rVV10", "program": "dft", "energy_above_hull_meV_per_atom": 116, "magnetic_order": "none"}, "notes_on_the_results": {"notes": ["Every transition is moved up by 1.23 eV, which makes the least direct gap 7.68 eV, as in HSE06. That is also its band gap, to within 0.02 eV.", "The transition across r²SCAN+rVV10's least direct gap, at Γ, is weak: its Kane energy 2|p|²/m is 0.37 eV, as a mean over polarisations. The first transition at that point whose mean Kane energy is 1 eV or more lies 0.46 eV higher.", "Some polarisation reaches 1 per μm at 7.71 eV, and at 7.83 eV all of them do, a spread of 0.12 eV. The first polarisation lies at 17° from c and the last at 29° from b, 84° apart.", "Up to 15 eV, the mean ε₂, smoothed by 0.1 eV, has peaks of 2.9 at 10.5 eV and 3.3 at 12.8 eV."]}, "run_times": {"this_property": ["HSE06 single point with band energies (54 atoms, 12 k-points, bands at 8 k-points): 42 s on 16 vCPUs (AMD EPYC).", "r²SCAN+rVV10 single point with independent-particle optics (54 atoms, 36 k-points, 254 bands, k·p interpolation between the k-points): 61 s on 16 vCPUs (AMD EPYC).", "r²SCAN+rVV10 single point with independent-particle optics (54 atoms, 36 k-points, 1 k-point for the optics, 104 empty bands): 39 s on 16 vCPUs (AMD EPYC).", "Together these used 38 vCPU-minutes."]}}